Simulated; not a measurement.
{"formula": "BaYAgSe3", "space_group": "P2_1/m", "property": "electric field gradients and quadrupole couplings", "method": {"name": "r²SCAN+rVV10", "program": "dft", "known_error": "In our tests on 74 crystals, 83 quadrupole couplings of various elements lay typically 10% from the measured ones, and within 25% four times in five, though small ones can be far off."}, "notes": ["The gradients are for atoms at rest. Vzz is the tensor's principal value of largest size. A coupling is the size of eQVzz/h, for the isotope's tabulated quadrupole moment Q (Stone, IAEA, INDC(NDS)-0833, 2021). A site's number counts its element's sites in the structure's order.", "The remaining notes are on the crystal's structure and ground state.", "r²SCAN+rVV10 puts Cu's and Ag's filled d levels too high, so such a compound's gap is typically 0.6 to 1.1 eV too narrow, and can close."], "caution": "Some of these results are doubtful; see the notes after them.", "structure": {"cell": {"a": 8.602, "b": 4.232, "c": 9.459, "beta": 105.95}, "sites": [["Ag", "2e", 0.0858, 0.25, 0.0883], ["Ba", "2e", 0.207, 0.25, 0.7493], ["Y", "2e", 0.6787, 0.25, 0.6587], ["Se", "2e", 0.1033, 0.25, 0.3721], ["Se", "2e", 0.5503, 0.25, 0.3448], ["Se", "2e", 0.7471, 0.25, 0.9718]], "relaxed_in": "r²SCAN+rVV10", "starting_structure": "a calculated one from the Alexandria database"}, "values": {"sites": {"Ag": {"Vzz_1e21_V_per_m2": 2.05, "asymmetry": 0.1}, "Ba": {"Vzz_1e21_V_per_m2": 2.83, "asymmetry": 0.16, "Vzz_axis": "at 65° to its shortest bond (to Se)", "isotope": "137Ba", "quadrupole_coupling_size_MHz": 16.2, "highest_NQR_line_MHz": 8.11}, "Y": {"Vzz_1e21_V_per_m2": -2.25, "asymmetry": 0.99}, "Se1": {"Vzz_1e21_V_per_m2": 9.16, "asymmetry": 0.34}, "Se2": {"Vzz_1e21_V_per_m2": -3.09, "asymmetry": 0.43}, "Se3": {"Vzz_1e21_V_per_m2": 13.3, "asymmetry": 0.82}}}, "ground_state": {"method": "r²SCAN+rVV10", "program": "dft", "energy_above_hull_meV_per_atom": 8, "magnetic_order": "none"}, "notes_on_the_results": {"notes": ["Where the asymmetry is near 1, Vzz's sign and axis say little.", "The remaining notes are on the crystal's structure and ground state.", "The crystal lies 8 meV per atom above another structure of this formula, a measured one (COD 1509225) in space group Cmcm."]}, "run_times": {"this_property": ["r²SCAN+rVV10 single point with electric field gradients (12 atoms, 120 k-points): 14 s on 16 vCPUs (AMD EPYC)."]}}